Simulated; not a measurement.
{"material": "amorphous Sb₃₄Ge₃₂Te₃₄", "family": "selector and phase-change alloys", "design": {"base": "Ge", "second": "Sb", "second_percent": 34, "third": "Te", "third_percent": 34, "fourth": null, "fourth_percent": 0}, "nominal_atomic_percent": {"Ge": 32.0, "Sb": 34.0, "Te": 34.0}, "method": "One cell of this glass, which learned potentials quenched from the melt and DFT then relaxed. One cell's values scatter about the glass's. The melts were cooled under a load, which was chosen to bring six trial glasses near their measured densities. So fast a quench leaves more disorder than a real glass has, and the composition may really crystallise or unmix. VASP then calculated the cells in r²SCAN+rVV10 at one k-point, without spin. A cell counts as relaxed if no force is over 0.15 eV/Å. A learned potential proposes how the ions follow a strain or a field, and directions in which it slides are pinned. That can leave one cell's modulus a fifth too high. The moduli are Voigt's averages, an upper bound. Neighbours are counted within 0.4 Å of the sum of their covalent radii but not across four-membered rings, and their means are over the atoms. The mean bond length averages each kind of bond's median. The formation energy is from the elements' crystals and molecules, whose runs had their own cutoff and k-meshes, with no correction. The electrons' responses are plain r²SCAN's. The spectrum is of independent electrons on a finer mesh, with the empty bands raised by HSE06's shift. Tauc's line is fitted where α is 100,000 to 400,000 per cm. The index is at 1550 nm, from that spectrum alone. The index leaves out the defects' absorption, below the Tauc gap or under 0.25 eV in r²SCAN. A nearly gapless cell's index can be a fifth from the others'.", "check_against_measurements": {"summary": "Against measurements on chalcogenide films and glasses, this method's mean error, and its root-mean-square error in a change, were: density 3% low and 4% (32 cases, and 1 with no value); Young's modulus 14% low and 20% (32 cases); index 7% high and 11% (18 cases); dielectric constant κ 4% high and 24% (8 cases, and 2 with no value); Tauc gap 22% low and 29% (27 cases). Over amorphous materials of all sorts, they were 1% high and 2% for 50 bond lengths, and 1% high and 13% for 53 coordination numbers. Between like materials the Tauc gap did no better than predicting no change. There were too few cases to judge dielectric constant κ. No formation energy or thermal conductivity was compared.", "properties": {"density": {"bar": "met", "least_change_taken_as_resolved": "10%"}, "Young's modulus": {"bar": "missed, with an error in a change of 20%, against a bar of 13% and 44% for predicting no change", "least_change_taken_as_resolved": "22%"}, "refractive index": {"bar": "missed, with an error in a change of 11%, against a bar of 3.5% and 22% for predicting no change", "least_change_taken_as_resolved": "13%"}, "mean bond length": {"bar": "missed, with an error in a change of 2.7% among films, against a bar of 2% and 22% for predicting no change", "least_change_taken_as_resolved": "4%"}, "mean coordination number": {"bar": "missed, with an error in a change of 13% (15% among films), against a bar of 10% and 69% for predicting no change", "least_change_taken_as_resolved": "17%"}}, "failed": {"Tauc gap, between like materials": "an error in a change of 29%, against a bar of 9% and 24% for predicting no change"}}, "atoms_in_the_cell": {"Ge": 32, "Sb": 34, "Te": 34}, "density_g_per_cm3": 5.663, "youngs_modulus_gpa": 29.964, "mean_coordination": 3.04, "mean_bond_length_angstrom": 2.723, "formation_energy_ev_per_atom": 0.091, "bulk_modulus_gpa": 21.029, "shear_modulus_gpa": 11.867, "failures": [], "structure_from_the_learned_potential": {"cubic_cell_side_angstrom": 14.544, "positions_angstrom": {"Ge": [[2.364, 4.524, 0.027], [8.269, 8.514, 4.52], [5.438, 5.037, 2.476], [9.369, 4.506, 6.843], [7.809, 0.005, 10.635], [5.403, 2.216, 5.617], [2.278, 9.432, 6.497], [2.271, 12.647, 1.245], [2.984, 7.093, 6.886], [5.637, 3.137, 12.791], [1.372, 10.073, 4.319], [5.031, 5.851, 6.002], [2.487, 10.36, 2.134], [1.305, 8.356, 1.275], [11.163, 13.165, 0.005], [9.683, 11.861, 1.901], [14.424, 4.364, 0.606], [11.074, 6.319, 13.689], [2.174, 4.306, 12.082], [2.801, 7.119, 9.321], [11.323, 14.264, 12.293], [0.522, 7.297, 10.213], [9.776, 7.966, 2.576], [0.045, 12.635, 7.128], [12.561, 2.444, 3.566], [10.558, 2.178, 9.751], [12.311, 9.559, 0.105], [14.244, 8.227, 13.977], [12.711, 1.119, 9.118], [7.671, 1.476, 12.62], [13.515, 5.958, 13.513], [5.77, 8.999, 7.777]], "Sb": [[2.194, 13.085, 13.144], [4.264, 2.742, 0.696], [13.329, 2.984, 7.277], [8.889, 11.658, 13.01], [1.123, 9.244, 11.985], [5.167, 10.504, 1.925], [9.442, 5.115, 11.873], [9.559, 2.207, 1.179], [0.668, 5.87, 6.307], [9.853, 12.824, 10.606], [5.608, 13.11, 10.462], [13.756, 11.23, 11.149], [10.475, 5.48, 1.682], [14.29, 4.94, 11.169], [8.358, 7.603, 10.875], [13.801, 0.14, 11.363], [8.704, 1.074, 3.702], [6.476, 7.392, 13.14], [12.191, 0.925, 1.262], [13.53, 2.296, 13.565], [8.347, 1.436, 8.432], [6.787, 3.582, 9.623], [6.887, 10.601, 11.227], [9.53, 12.301, 6.029], [9.511, 8.267, 6.928], [2.911, 11.937, 9.172], [10.306, 2.191, 12.404], [1.774, 1.213, 14.117], [5.013, 13.451, 13.247], [13.112, 5.002, 2.901], [3.325, 13.78, 5.076], [0.569, 10.363, 8.378], [10.313, 8.996, 12.945], [11.584, 9.952, 2.634]], "Te": [[0.06, 7.934, 3.577], [0.782, 0.039, 2.116], [11.408, 10.221, 6.12], [13.474, 11.835, 14.094], [14.397, 1.483, 5.121], [5.925, 14.254, 6.129], [10.616, 2.277, 5.401], [7.834, 10.648, 8.437], [11.725, 9.42, 10.451], [4.752, 10.593, 13.613], [3.35, 6.928, 0.486], [1.91, 14.405, 7.735], [7.307, 6.177, 8.446], [12.2, 13.384, 7.937], [4.304, 11.097, 6.744], [4.656, 13.321, 2.216], [7.113, 3.725, 4.328], [14.365, 12.152, 4.56], [5.86, 7.6, 3.965], [4.572, 3.21, 7.903], [13.53, 7.384, 8.048], [3.223, 1.963, 4.262], [3.266, 5.143, 4.031], [10.848, 13.52, 3.711], [10.935, 6.207, 5.491], [1.272, 3.839, 8.209], [8.096, 14.46, 0.178], [8.101, 8.824, 0.656], [4.185, 5.581, 10.945], [11.057, 4.68, 9.176], [7.398, 4.876, 14.109], [7.636, 11.07, 4.272], [2.698, 1.895, 11.3], [4.226, 9.217, 10.055]]}}, "structure_relaxed_by_dft": {"cubic_cell_side_angstrom": 14.687, "positions_angstrom": {"Ge": [[2.277, 4.691, 14.647], [8.354, 8.45, 4.374], [5.742, 4.74, 2.762], [9.437, 4.426, 7.181], [7.91, 0.146, 10.891], [5.5, 2.045, 5.947], [2.203, 9.409, 6.52], [2.43, 12.792, 1.372], [2.949, 7.075, 6.907], [5.681, 3.218, 12.817], [1.25, 10.107, 4.347], [5.01, 5.767, 6.027], [2.446, 10.451, 2.179], [1.219, 8.51, 1.175], [11.422, 13.332, 0.101], [9.731, 12.01, 1.679], [14.502, 4.516, 0.567], [11.125, 6.588, 13.8], [2.07, 4.409, 12.163], [2.803, 7.236, 9.39], [11.442, 14.461, 12.528], [0.49, 7.419, 10.266], [9.826, 8.006, 2.364], [14.669, 12.749, 7.133], [12.691, 2.492, 3.691], [10.704, 2.238, 9.99], [12.361, 9.741, 14.575], [14.291, 8.342, 14.001], [12.844, 1.104, 9.314], [7.808, 1.662, 12.836], [13.539, 6.052, 13.567], [5.874, 9.056, 7.893]], "Sb": [[2.348, 13.218, 13.415], [4.149, 2.816, 0.529], [13.433, 3.004, 7.48], [8.863, 11.875, 13.016], [1.094, 9.336, 12.045], [5.157, 10.389, 1.913], [9.561, 5.251, 11.97], [9.759, 2.231, 1.394], [0.568, 5.895, 6.444], [9.954, 13.131, 10.731], [5.621, 13.516, 10.618], [14.106, 11.493, 11.088], [10.55, 5.503, 1.575], [14.351, 5.072, 11.222], [8.49, 7.665, 10.857], [13.938, 0.12, 11.548], [8.82, 1.052, 3.877], [6.536, 7.484, 13.111], [12.416, 0.909, 1.375], [13.736, 2.281, 13.862], [8.456, 1.547, 8.655], [6.861, 3.661, 9.829], [6.873, 10.96, 11.163], [9.586, 12.24, 5.988], [9.554, 8.237, 6.8], [3.035, 12.052, 9.142], [10.486, 2.282, 12.673], [1.849, 1.221, 14.254], [5.184, 13.474, 13.481], [13.135, 5.073, 2.828], [3.526, 13.757, 5.091], [0.65, 10.535, 8.465], [10.432, 9.342, 12.746], [11.593, 10.027, 2.421]], "Te": [[0.065, 7.917, 3.486], [1.068, 0.087, 2.301], [11.49, 10.154, 5.992], [13.662, 12.017, 14.292], [14.671, 1.762, 5.27], [6.06, 14.201, 6.383], [10.797, 2.183, 5.56], [7.851, 10.851, 8.482], [11.858, 10.023, 10.33], [4.744, 10.623, 13.741], [3.266, 7.106, 0.296], [1.931, 14.443, 7.725], [7.417, 6.107, 8.426], [12.317, 13.516, 8.045], [4.298, 11.0, 6.721], [4.92, 13.203, 2.342], [7.277, 3.707, 4.912], [14.358, 12.17, 4.596], [5.972, 7.37, 3.881], [4.599, 3.059, 8.188], [13.604, 7.56, 8.128], [3.6, 1.757, 4.191], [3.383, 5.013, 3.992], [10.823, 13.53, 3.696], [10.863, 6.057, 5.564], [1.236, 3.918, 8.356], [7.973, 0.252, 0.392], [8.192, 8.92, 0.44], [4.12, 5.602, 11.018], [11.194, 4.798, 9.431], [7.319, 4.984, 14.216], [7.637, 11.0, 4.266], [2.516, 1.95, 11.441], [4.341, 9.252, 10.18]]}}, "run_times": ["melt and quench on a learned NEP in LAMMPS, and an anneal on PET-MAD-S 1.6, 6 runs (100 atoms): 1,160 to 1,261 s each on 4 vCPUs (AMD EPYC).", "r²SCAN+rVV10 relaxation in VASP, 6 runs (100 atoms): 734 to 1,716 s each on 16 vCPUs (AMD EPYC, Intel Xeon).", "r²SCAN response to a field in VASP, with no result, 2 runs: 109 to 121 s each on 16 vCPUs (AMD EPYC).", "r²SCAN+rVV10 elastic constants in VASP, 6 runs (100 atoms): 737 to 2,111 s each on 16 vCPUs (AMD EPYC, Intel Xeon).", "HSE06 levels in VASP, 4 runs (100 atoms): 148 to 330 s each on 16 vCPUs (AMD EPYC, Intel Xeon).", "r²SCAN optical spectrum in VASP, 4 runs (100 atoms): 558 to 904 s each on 16 vCPUs (AMD EPYC).", "r²SCAN response to a field in VASP, 2 runs (100 atoms): 2,859 to 4,981 s each on 16 vCPUs (AMD EPYC).", "r²SCAN+rVV10 force constants in VASP, 2 runs (100 atoms): 587 to 688 s each on 16 vCPUs (AMD EPYC)."]}